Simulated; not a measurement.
{"material": "LaGaO₃/PbTiO₃ on SrTiO₃(001)", "family": "junctions of perovskite oxides", "design": {"substrate": "SrTiO3", "face": "001", "first": "LaGaO3", "second": "PbTiO3"}, "junction": "LaGaO₃/PbTiO₃ on SrTiO₃(001)", "structure": "perovskite", "substrate": "SrTiO₃", "face": "(001)", "method": {"program": "dft", "version": "0.2.0 for most permittivities and relaxations of superlattices", "settings": "PAW at 520 eV. Each layer is relaxed in r²SCAN as a strained bulk crystal. Its band edges are those of a dielectric-dependent hybrid, which is PBE0 with its share of exact exchange set once to the inverse of the layer's electronic permittivity in r²SCAN. r²SCAN adds the shifts from a finer k-mesh and from spin–orbit coupling. The potentials at the atoms of an r²SCAN superlattice line up the two layers, whose middles are held while the interfaces relax, and the barriers are the mean of its two interfaces'."}, "check_against_measurements": {"summary": "The barrier for holes was compared with five measured junctions (Schafranek et al., 2011; Treske et al., 2015; Baniecki et al., 2017; Kim et al., 2019; Hoffmann et al., 2026), which are too few for a verdict. Two of the five are photoemission values that their authors think 0.3 and 0.4 eV too small, and two more junctions were left out since laboratories disagree. Its mean error was 0.58 eV in a value, more than the measured values' mean size of 0.34 eV, and 0.43 eV in a change between two junctions, which beats predicting no change (0.73 eV) only through one of the five. Two barriers calculated as 1.1 eV were measured as 0.16 and 0.30 eV, and one calculated as −0.54 eV as 0.15 eV. HSE06, which hadn't been chosen beforehand, did better on the same five, with 0.37 eV in a value and 0.16 eV in a change. The barrier for electrons did worse than predicting no change, with a mean error of 1.2 eV on six junctions, whose values were derived from valence offsets and gaps, or from tunnelling fits that their authors call underestimates (Kim et al., 2017 and 2019; Cho et al., 2021). Alloys and the gaps are unchecked.", "properties": {"barrier for holes": {"bar": "missed, with too few cases, an error in a change of 0.43 eV, against a bar of 0.35 and 0.73 for predicting no change, and an error in a value of 0.58 eV, against a bar of 0.17", "least_change_taken_as_resolved": "0.75 eV"}}, "failed": {"barrier for electrons": "an error in a change of 0.83 eV, against a bar of 0.13 and 0.27 for predicting no change"}}, "warnings": "An alloy is one small ordered cell, the interfaces are undoped, and the atoms don't vibrate. Whether a layer could be grown, or would relax its strain, separate or take another structure, is untested. Each bulk layer keeps a centre of inversion, so a ferroelectric is calculated unpolarised. The superlattice's free planes can polarise. In five junctions with a titanate, barring their moves in the plane changed the r²SCAN line-up by up to 0.05 eV. Relaxed in the DFT code's r²SCAN, eleven alloys' lattice constants lay from 0.1% below to 0.8% above the interpolated ones, so an alloy's strains can be out by that much. Two B cations in equal amounts are in rock-salt order, whose gap may be far from a random alloy's. The layers share an AO plane at one interface and a BO₂ plane at the other, and the barriers are the mean of the two. Those planes leave no charge even where the cations' valences differ, so any electron gas is left out.", "definitions": "The barrier for electrons is the second layer's conduction edge less the first's, and that for holes is the first's valence edge less the second's. Of the four methods, the last is the result, and the only one that the check against measurements speaks of. The substrate only sets the lattice in the plane. Strain is positive under tension, against a lattice that in an alloy is interpolated linearly between calculated ones.", "barriers_from_the_first_layer_into_the_second_eV": {"r²SCAN": {"electrons": -2.046, "holes": -0.503}, "HSE06": {"electrons": -1.9, "holes": -0.869}, "dielectric-dependent hybrid": {"electrons": -2.15, "holes": -1.185}, "that hybrid with spin–orbit coupling": {"electrons": -2.19, "holes": -1.178}}, "calculated_alignment": "straddling (type I)", "layers": [{"material": "LaGaO₃", "is_an_ordered_model_of_an_alloy": false, "strains_along_the_cell_vectors_in_the_plane_percent": [0.27, 0.27], "principal_strains_in_the_plane_percent": [0.27, 0.27], "strain_along_the_growth_percent": -0.28, "mean_bonds_A": {"Ga–O": 1.982}, "mean_B_O_B_angles_degrees": {"in the plane": 160.0, "across the plane": 157.4}, "electronic_permittivity_r2scan": 4.63, "share_of_exact_exchange": 0.216, "orbitals_of_the_edges_r2scan": {"valence": {"O 2p": 0.932, "La 5p": 0.015, "La 5d": 0.04, "La 4f": 0.008}, "conduction": {"O 2s": 0.251, "O 2p": 0.09, "Ga 4s": 0.512, "La 5s": 0.013, "La 6s": 0.073, "La 5d": 0.052, "La 4f": 0.009}}, "gap_eV": {"r²SCAN": 4.358, "HSE06": 5.389, "dielectric-dependent hybrid": 5.776, "that hybrid with spin–orbit coupling": 5.777}, "structure_before_relaxing_A": {"symbols": ["O", "O", "O", "O", "O", "O", "O", "O", "O", "O", "O", "O", "Ga", "Ga", "Ga", "Ga", "La", "La", "La", "La"], "cell": [[5.524, 0.0, 0.0], [0.0, 5.524, 0.0], [0.0, 0.0, 7.777301]], "positions": [[1.2429, 1.5191, -0.194455], [4.0049, 1.2429, 0.194455], [1.5191, 4.2811, -0.194455], [4.2811, 4.0049, 0.194455], [0.276168, 0.0, 1.944325], [2.485832, 2.762, 1.944325], [1.2429, 1.5191, 4.083106], [4.0049, 1.2429, 3.694196], [1.5191, 4.2811, 4.083106], [4.2811, 4.0049, 3.694196], [-0.276168, 0.0, 5.832976], [3.038168, 2.762, 5.832976], [0.0, 0.0, 0.0], [2.762, 2.762, 0.0], [0.0, 0.0, 3.888651], [2.762, 2.762, 3.888651], [2.762, 0.0, 1.944325], [0.0, 2.762, 1.944325], [2.762, 0.0, 5.832976], [0.0, 2.762, 5.832976]]}, "structure_after_relaxing_A": {"symbols": ["O", "O", "O", "O", "O", "O", "O", "O", "O", "O", "O", "O", "Ga", "Ga", "Ga", "Ga", "La", "La", "La", "La"], "cell": [[5.524, 0.0, 0.0], [0.0, 5.524, 0.0], [0.0, 0.0, 7.768151]], "positions": [[1.249102, 1.516124, 7.479342], [4.011102, 1.245876, 0.288809], [1.512898, 4.278124, 7.479342], [4.274898, 4.007876, 0.288809], [0.384251, 0.051706, 1.942038], [2.377749, 2.813706, 1.942038], [1.249102, 1.516124, 4.172884], [4.011102, 1.245876, 3.595267], [1.512898, 4.278124, 4.172884], [4.274898, 4.007876, 3.595267], [5.139749, -0.051706, 5.826113], [3.146251, 2.710294, 5.826113], [0.0, -0.0, 0.0], [2.762, 2.762, 0.0], [0.0, -0.0, 3.884075], [2.762, 2.762, 3.884075], [2.792411, -0.119571, 1.942038], [-0.030411, 2.642429, 1.942038], [2.731589, 0.119571, 5.826113], [0.030411, 2.881571, 5.826113]]}}, {"material": "PbTiO₃", "is_an_ordered_model_of_an_alloy": false, "strains_along_the_cell_vectors_in_the_plane_percent": [-0.72, -0.72], "principal_strains_in_the_plane_percent": [-0.72, -0.72], "strain_along_the_growth_percent": 0.75, "mean_bonds_A": {"Ti–O": 1.966}, "mean_B_O_B_angles_degrees": {"in the plane": 171.3, "across the plane": 179.8}, "electronic_permittivity_r2scan": 7.59, "share_of_exact_exchange": 0.132, "orbitals_of_the_edges_r2scan": {"valence": {"O 2p": 0.729, "Pb 6s": 0.269}, "conduction": {"Ti 3d": 0.999}}, "gap_eV": {"r²SCAN": 1.809, "HSE06": 2.621, "dielectric-dependent hybrid": 2.442, "that hybrid with spin–orbit coupling": 2.41}, "structure_before_relaxing_A": {"symbols": ["O", "O", "O", "O", "O", "O", "O", "O", "O", "O", "O", "O", "Ti", "Ti", "Ti", "Ti", "Pb", "Pb", "Pb", "Pb"], "cell": [[5.524, 0.0, 0.0], [0.0, 5.524, 0.0], [0.0, 0.0, 7.903139]], "positions": [[1.2429, 1.5191, -0.197571], [4.0049, 1.2429, 0.197571], [1.5191, 4.2811, -0.197571], [4.2811, 4.0049, 0.197571], [0.276211, 0.0, 1.975785], [2.485789, 2.762, 1.975785], [1.5191, 1.2429, 4.14914], [4.2811, 1.5191, 3.753999], [1.2429, 4.0049, 4.14914], [4.0049, 4.2811, 3.753999], [-0.276211, 0.0, 5.927354], [3.038211, 2.762, 5.927354], [0.0, 0.0, 0.0], [2.762, 2.762, 0.0], [0.0, 0.0, 3.951569], [2.762, 2.762, 3.951569], [2.762, 0.0, 1.975785], [0.0, 2.762, 1.975785], [2.762, 0.0, 5.927354], [0.0, 2.762, 5.927354]]}, "structure_after_relaxing_A": {"symbols": ["O", "O", "O", "O", "O", "O", "O", "O", "O", "O", "O", "O", "Ti", "Ti", "Ti", "Ti", "Pb", "Pb", "Pb", "Pb"], "cell": [[5.524, 0.0, 0.0], [0.0, 5.524, 0.0], [0.0, -0.000672, 7.927784]], "positions": [[1.275947, 1.485381, 7.925175], [4.037947, 1.275946, 0.002609], [1.486053, 4.247381, 7.925175], [4.248053, 4.037946, 0.002609], [0.004009, -0.000168, 1.981946], [2.757991, 2.761832, 1.981946], [1.486053, 1.27561, 3.966501], [4.248053, 1.485717, 3.961283], [1.275947, 4.03761, 3.966501], [4.037947, 4.247717, 3.961283], [5.519991, -0.000504, 5.945838], [2.766009, 2.761496, 5.945838], [-0.0, -0.0, -0.0], [2.762, 2.762, -0.0], [0.0, -0.000336, 3.963892], [2.762, 2.761664, 3.963892], [2.761705, -0.000168, 1.981946], [0.000295, 2.761832, 1.981946], [2.762295, -0.000504, 5.945838], [-0.000295, 2.761496, 5.945838]]}}], "superlattice": {"thicknesses_A": {"LaGaO₃": 21.4, "PbTiO₃": 25.8}, "atoms_held": [1, 3, 6, 8, 11, 14, 17, 20, 23, 26, 29, 31, 34, 36, 39, 42, 45, 48, 51, 53, 56, 59, 63, 66, 70, 73, 76, 79, 82, 85, 89, 92, 95, 98, 102, 105, 108, 111, 115, 118], "structure_before_relaxing_A": {"symbols": ["O", "O", "O", "O", "O", "O", "O", "O", "O", "O", "O", "O", "O", "O", "O", "O", "O", "O", "O", "O", "O", "O", "O", "O", "O", "O", "O", "O", "O", "O", "O", "O", "O", "Ga", "Ga", "Ga", "Ga", "Ga", "Ga", "Ga", "Ga", "Ga", "Ga", "Ga", "La", "La", "La", "La", "La", "La", "La", "La", "La", "La", "La", "O", "O", "O", "O", "O", "O", "O", "O", "O", "O", "O", "O", "O", "O", "O", "O", "O", "O", "O", "O", "O", "O", "O", "O", "O", "O", "O", "O", "O", "O", "O", "O", "O", "O", "O", "O", "O", "O", "O", "Ti", "Ti", "Ti", "Ti", "Ti", "Ti", "Ti", "Ti", "Ti", "Ti", "Ti", "Ti", "Ti", "Pb", "Pb", "Pb", "Pb", "Pb", "Pb", "Pb", "Pb", "Pb", "Pb", "Pb", "Pb", "Pb"], "cell": [[5.524, 0.0, 0.0], [0.0, 5.524, 0.0], [0.0, -0.002184, 47.127713]], "positions": [[1.249102, 1.51394, 46.838904], [1.249102, 1.516124, 7.479342], [1.249102, 1.516124, 15.247493], [4.011102, 1.245876, 8.05696], [4.011102, 1.245876, 15.825111], [1.512898, 4.27594, 46.838904], [1.512898, 4.278124, 7.479342], [1.512898, 4.278124, 15.247493], [4.274898, 4.007876, 8.05696], [4.274898, 4.007876, 15.825111], [0.384251, 0.051706, 1.942038], [0.384251, 0.051706, 9.710189], [0.384251, 0.051706, 17.47834], [2.377749, 2.813706, 1.942038], [2.377749, 2.813706, 9.710189], [2.377749, 2.813706, 17.47834], [1.249102, 1.516124, 4.172884], [1.249102, 1.516124, 11.941035], [1.249102, 1.516124, 19.709186], [4.011102, 1.245876, 3.595267], [4.011102, 1.245876, 11.363418], [4.011102, 1.245876, 19.131569], [1.512898, 4.278124, 4.172884], [1.512898, 4.278124, 11.941035], [1.512898, 4.278124, 19.709186], [4.274898, 4.007876, 3.595267], [4.274898, 4.007876, 11.363418], [4.274898, 4.007876, 19.131569], [5.139749, 5.472294, 5.826113], [5.139749, 5.472294, 13.594264], [3.146251, 2.710294, 5.826113], [3.146251, 2.710294, 13.594264], [3.146251, 2.710294, 21.362415], [0.0, -0.0, 0.0], [0.0, -0.0, 7.768151], [0.0, -0.0, 15.536302], [2.762, 2.762, 7.768151], [2.762, 2.762, 15.536302], [0.0, -0.0, 3.884075], [0.0, -0.0, 11.652226], [0.0, -0.0, 19.420377], [2.762, 2.762, 3.884075], [2.762, 2.762, 11.652226], [2.762, 2.762, 19.420377], [2.792411, 5.404429, 1.942038], [2.792411, 5.404429, 9.710189], [2.792411, 5.404429, 17.47834], [5.493589, 2.642429, 1.942038], [5.493589, 2.642429, 9.710189], [5.493589, 2.642429, 17.47834], [2.731589, 0.119571, 5.826113], [2.731589, 0.119571, 13.594264], [0.030411, 2.881571, 5.826113], [0.030411, 2.881571, 13.594264], [0.030411, 2.881571, 21.362415], [1.275947, 1.485885, 23.341752], [1.275947, 1.485213, 31.269536], [1.275947, 1.484541, 39.19732], [4.037947, 1.275778, 23.34697], [4.037947, 1.275106, 31.274754], [4.037947, 1.274434, 39.202538], [4.037947, 1.275946, 0.002609], [1.486053, 4.247885, 23.341752], [1.486053, 4.247213, 31.269536], [1.486053, 4.246541, 39.19732], [4.248053, 4.037778, 23.34697], [4.248053, 4.037106, 31.274754], [4.248053, 4.036434, 39.202538], [4.248053, 4.037946, 0.002609], [0.004009, -0.000336, 25.326307], [0.004009, -0.001008, 33.254091], [0.004009, -0.00168, 41.181875], [2.757991, 2.761664, 25.326307], [2.757991, 2.760992, 33.254091], [2.757991, 2.76032, 41.181875], [1.486053, 1.275442, 27.310862], [1.486053, 1.27477, 35.238646], [1.486053, 1.274098, 43.16643], [4.248053, 1.485549, 27.305644], [4.248053, 1.484877, 35.233428], [4.248053, 1.484205, 43.161212], [1.275947, 4.037442, 27.310862], [1.275947, 4.03677, 35.238646], [1.275947, 4.036098, 43.16643], [4.037947, 4.247549, 27.305644], [4.037947, 4.246877, 35.233428], [4.037947, 4.246205, 43.161212], [5.519991, 0.0, 21.362415], [5.519991, -0.000672, 29.290199], [5.519991, -0.001344, 37.217983], [5.519991, -0.002016, 45.145767], [2.766009, 2.761328, 29.290199], [2.766009, 2.760656, 37.217983], [2.766009, 2.759984, 45.145767], [0.0, -0.000168, 23.344361], [0.0, -0.00084, 31.272145], [0.0, -0.001512, 39.199929], [2.762, 2.761832, 23.344361], [2.762, 2.76116, 31.272145], [2.762, 2.760488, 39.199929], [2.762, 2.762, 0.0], [0.0, -0.000504, 27.308253], [0.0, -0.001176, 35.236037], [0.0, -0.001848, 43.163821], [2.762, 2.761496, 27.308253], [2.762, 2.760824, 35.236037], [2.762, 2.760152, 43.163821], [2.761705, -0.000336, 25.326307], [2.761705, -0.001008, 33.254091], [2.761705, -0.00168, 41.181875], [0.000295, 2.761664, 25.326307], [0.000295, 2.760992, 33.254091], [0.000295, 2.76032, 41.181875], [2.762295, 0.0, 21.362415], [2.762295, -0.000672, 29.290199], [2.762295, -0.001344, 37.217983], [2.762295, -0.002016, 45.145767], [5.523705, 2.761328, 29.290199], [5.523705, 2.760656, 37.217983], [5.523705, 2.759984, 45.145767]]}, "structure_after_relaxing_A": {"symbols": ["O", "O", "O", "O", "O", "O", "O", "O", "O", "O", "O", "O", "O", "O", "O", "O", "O", "O", "O", "O", "O", "O", "O", "O", "O", "O", "O", "O", "O", "O", "O", "O", "O", "Ga", "Ga", "Ga", "Ga", "Ga", "Ga", "Ga", "Ga", "Ga", "Ga", "Ga", "La", "La", "La", "La", "La", "La", "La", "La", "La", "La", "La", "O", "O", "O", "O", "O", "O", "O", "O", "O", "O", "O", "O", "O", "O", "O", "O", "O", "O", "O", "O", "O", "O", "O", "O", "O", "O", "O", "O", "O", "O", "O", "O", "O", "O", "O", "O", "O", "O", "O", "Ti", "Ti", "Ti", "Ti", "Ti", "Ti", "Ti", "Ti", "Ti", "Ti", "Ti", "Ti", "Ti", "Pb", "Pb", "Pb", "Pb", "Pb", "Pb", "Pb", "Pb", "Pb", "Pb", "Pb", "Pb", "Pb"], "cell": [[5.524, 0.0, 0.0], [0.0, 5.524, 0.0], [0.0, -0.002184, 47.127713]], "positions": [[1.342146, 1.436699, 47.046615], [1.249102, 1.516124, 7.479342], [1.238408, 1.52291, 15.246193], [4.011102, 1.245876, 8.05696], [3.996385, 1.229017, 15.816747], [1.469957, 4.193816, 47.037036], [1.512898, 4.278124, 7.479342], [1.519291, 4.284362, 15.256768], [4.274898, 4.007876, 8.05696], [4.279854, 3.998575, 15.822492], [0.337931, 0.037062, 1.966037], [0.384251, 0.051706, 9.710189], [0.362842, 0.055444, 17.468155], [2.443916, 2.789333, 1.955429], [2.377749, 2.813706, 9.710189], [2.401486, 2.794934, 17.465932], [1.231414, 1.541054, 4.158737], [1.249102, 1.516124, 11.941035], [1.202804, 1.539596, 19.659334], [3.989827, 1.232973, 3.61714], [4.011102, 1.245876, 11.363418], [4.011705, 1.24776, 19.159097], [1.534138, 4.298041, 4.15266], [1.512898, 4.278124, 11.941035], [1.467161, 4.231566, 19.617196], [4.290657, 3.990251, 3.617655], [4.274898, 4.007876, 11.363418], [4.277983, 3.985711, 19.176298], [5.146686, 5.471814, 5.828375], [5.139749, 5.472294, 13.594264], [3.141773, 2.711141, 5.83471], [3.146251, 2.710294, 13.594264], [3.041742, 2.732095, 21.392902], [-0.00397, -0.048673, -0.002503], [0.0, -0.0, 7.768151], [-0.006429, -0.000155, 15.532426], [2.762, 2.762, 7.768151], [2.765916, 2.756758, 15.532423], [-0.011144, 0.006648, 3.888088], [0.0, 0.0, 11.652226], [-0.00244, -0.00636, 19.409205], [2.772712, 2.76673, 3.902324], [2.762, 2.762, 11.652226], [2.741025, 2.749148, 19.410084], [2.76724, 5.427736, 1.937545], [2.792411, 5.404429, 9.710189], [2.782654, 5.396378, 17.483321], [5.509056, 2.671188, 1.943069], [5.493589, 2.642429, 9.710189], [5.502745, 2.643916, 17.479296], [2.731903, 0.124801, 5.825749], [2.731589, 0.119571, 13.594264], [0.030728, 2.888257, 5.827546], [0.030411, 2.881571, 13.594264], [0.000563, 2.877052, 21.324642], [1.308098, 1.413009, 23.147853], [1.275947, 1.485213, 31.269536], [1.303781, 1.507193, 39.167135], [4.09958, 1.311581, 23.440137], [4.037947, 1.275106, 31.274754], [4.096761, 1.373089, 39.232974], [4.102697, 1.349355, 0.274111], [1.375083, 4.096272, 23.170064], [1.486053, 4.247213, 31.269536], [1.481577, 4.273491, 39.173161], [4.216927, 4.033588, 23.43958], [4.248053, 4.037106, 31.274754], [4.207047, 4.125204, 39.222104], [4.185054, 4.083171, 0.293543], [0.125781, -0.081986, 25.318777], [0.004009, -0.001008, 33.254091], [0.095359, 0.079122, 41.183575], [2.63638, 2.67498, 25.316987], [2.757991, 2.760992, 33.254091], [2.697996, 2.839569, 41.190973], [1.441221, 1.273232, 27.353553], [1.486053, 1.27477, 35.238646], [1.382529, 1.437393, 43.251281], [4.15332, 1.338907, 27.247136], [4.248053, 1.484877, 35.233428], [4.189886, 1.459426, 43.096537], [1.322851, 4.037301, 27.357244], [1.275947, 4.03677, 35.238646], [1.409081, 4.204141, 43.256839], [4.124077, 4.108996, 27.249291], [4.037947, 4.246877, 35.233428], [4.1212, 4.204436, 43.104103], [5.302738, -0.0665, 21.399349], [5.480048, -0.062456, 29.290226], [5.519991, -0.001344, 37.217983], [5.386391, 0.07634, 45.146843], [2.801697, 2.699336, 29.289497], [2.766009, 2.760656, 37.217983], [2.933937, 2.811279, 45.162143], [-0.027391, 0.102713, 23.309328], [0.0, -0.00084, 31.272145], [-0.005915, -0.086963, 39.213753], [2.781847, 2.861539, 23.312958], [2.762, 2.76116, 31.272145], [2.742808, 2.67923, 39.190529], [2.72513, 2.712156, -0.026283], [0.018384, 0.099079, 27.294085], [0.0, -0.001176, 35.236037], [-0.03667, -0.114439, 43.214483], [2.755847, 2.864705, 27.299482], [2.762, 2.760824, 35.236037], [2.760013, 2.651824, 43.152369], [2.768609, 0.208558, 25.346358], [2.761705, -0.001008, 33.254091], [2.701065, -0.197558, 41.18305], [0.017872, 2.9598, 25.32963], [0.000295, 2.760992, 33.254091], [-0.028138, 2.551995, 41.178306], [2.706847, 0.099024, 21.267411], [2.785428, 0.136817, 29.296139], [2.762295, -0.001344, 37.217983], [2.692323, -0.184833, 45.149817], [5.518794, 2.899618, 29.300982], [5.523705, 2.760656, 37.217983], [5.49869, 2.566047, 45.134185]]}}, "run_times": ["r²SCAN relaxation of a strained layer in the DFT code, 4 runs (20 atoms): 59 to 95 s each on 16 vCPUs (AMD EPYC, Intel Xeon).", "r²SCAN bands and permittivity of a strained layer in the DFT code, 2 runs (20 atoms): 72 to 157 s each on 16 vCPUs (AMD EPYC, Intel Xeon).", "r²SCAN, HSE06, dielectric-dependent hybrid and spin–orbit levels of a strained layer in the DFT code, 2 runs (20 atoms): 107 to 142 s each on 16 vCPUs (AMD EPYC).", "r²SCAN relaxation of the superlattice (120 atoms): 408 s on 16 vCPUs (Intel Xeon)."]}